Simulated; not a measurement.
{"formula": "In3AsSe6", "space_group": "P-1", "property": "point defect", "of": {"defect": "In vacancy", "site": ["In", "2i", 0.2369, 0.6769, 0.2775]}, "method": {"name": "r²SCAN+rVV10 supercell at one k-point, searched from several starting structures in PBEsol, corrected for its size, and set against HSE06's band edges", "program": "VASP 6.6.1, with our DFT code for the band edges and the permittivity, and pydefect 0.10.1 for the correction", "known_error": "This sort of defect wasn't checked systematically, but donors' levels deeper than 0.1 eV were 0.4 eV from measured ones on average, and anion vacancies' 0.6 eV; formation energies were 0.5 eV off for Schottky and Frenkel pairs, nearly all in halides, and a like calculation of neutral oxygen vacancies was 0.8 eV off."}, "notes": ["Charges from +1 to −3 were calculated, in a supercell of 60 atoms whose images lie 12.1 Å apart. There, at one mean-value k-point, away from Γ, VASP relaxed 33 defect structures with PBEsol, and then, with r²SCAN+rVV10, the best at each charge that the defect held. A relaxation stops, often at its first step in the second functional, once it is predicted to gain under 4 meV more in the first or 8 meV in the second, and that gain is counted. One that runs out of steps may have up to 50 meV left. The size correction (after Kumagai and Oba) uses a static permittivity of 13.2 to 18.9 by axis. Of three sites it is on the one that is lowest at a charge of −3, by 0.09 and 0.26 eV in PBEsol. Its other charges were started only there, and on another site its levels may differ.", "At a charge of −1 or above, the vacancy's holes can bond the anions around it in many ways. So further starting structures brought those anions together, or moved one towards the empty site. The most promising new structures, if any, were also relaxed in r²SCAN+rVV10, and count where it finds them clearly lower. A still lower one isn't ruled out."], "caution": "Some of these results are doubtful; see the notes after them.", "values": {"host_band_gap_eV": 1.41, "stable_charges": [1, -1, -3], "further_charges_may_be_stable": true, "transition_levels": [{"charges": "+1/-1", "above_valence_band_eV": 0.32, "below_conduction_band_eV": 1.09}, {"charges": "-1/-3", "above_valence_band_eV": 1.05, "below_conduction_band_eV": 0.36}], "formation_energy_with_fermi_level_at_valence_band_top_eV": {"+1": 0.47, "-1": 1.11, "-3": 3.22}, "formation_energy_with_fermi_level_in_mid_gap_eV": 0.41, "growth_for_these_energies": {"favours_the_defect": "most", "chemical_potentials_from_elements_at_0_K_eV": {"In": -1.69}, "in_equilibrium_with": ["the phases into which the crystal would decompose, in its place", "elemental Se", "solid In₂Se₃ (structure by analogy)"]}, "opposite_growth": {"chemical_potentials_from_elements_at_0_K_eV": {"In": -1.34}, "in_equilibrium_with": ["the phases into which the crystal would decompose, in its place", "elemental As", "solid As₂Se₃ from the Materials Project", "solid In₂Se₃ (structure by analogy)"], "adds_to_formation_energy_eV": 0.34}}, "structure": {"cell": {"a": 4.043, "b": 11.41, "c": 12.851, "alpha": 108.5, "beta": 92.4, "gamma": 102.27}, "sites": [["In", "2i", 0.0411, 0.1721, 0.1185], ["In", "2i", 0.2369, 0.6769, 0.2775], ["In", "2i", 0.347, 0.6409, 0.6429], ["As", "2i", 0.1261, 0.0899, 0.7663], ["Se", "2i", 0.0459, 0.192, 0.3383], ["Se", "2i", 0.2651, 0.5461, 0.4054], ["Se", "2i", 0.2572, 0.9506, 0.0939], ["Se", "2i", 0.2898, 0.3358, 0.8579], ["Se", "2i", 0.2704, 0.9144, 0.3806], ["Se", "2i", 0.3694, 0.6657, 0.8599]], "relaxed_in": "r²SCAN+rVV10", "starting_structure": "a calculated one from the Alexandria database"}, "ground_state": {"method": "r²SCAN+rVV10", "program": "our DFT code", "energy_above_hull_meV_per_atom": 35, "magnetic_order": "none"}, "notes_on_the_results": {"notes": ["Aligned by the mean electrostatic potential, HSE06's valence-band top lies 0.20 eV below r²SCAN+rVV10's, and its conduction-band bottom 0.18 eV above r²SCAN+rVV10's, whose gap is 1.04 eV with the supercell's settings. Unless it is said below, a deep level stays put while those edges move, so its depth changes by that edge's shift.", "The level (+1/−1) is where those two charges cross, but the charge 0 may be stable between them, since its hole might trap itself in so polar a crystal, and no distortion that would trap it was calculated. The charge of +1 may not be stable at all, since the state at a charge of 0 may lie lower. The level (−1/−3) takes more than one electron at once (negative U), and there the charge −2 lies 0.15 eV higher with its hole self-trapped (and its self-interaction taken out).", "At a charge of −3, its 4 nearest Se (at first 2.56 to 2.64 Å away) move about 0.1 Å inwards. At a charge of −1, its 4 nearest Se (at first 2.56 to 2.64 Å away) move by up to 0.1 Å outwards and 0.7 Å inwards, and two Se have formed a bond of 2.37 Å. At a charge of +1, one Se atom nearby moves 2.8 Å, into the empty site, and then has 3 Se at 2.41 to 2.87 Å.", "These energies put the crystal 35 meV per atom above its competing phases of other formulas, so it is taken as level with them, which narrows the chemical potentials' range or fixes them.", "The following capture's numbers are only for information, and aren't settled, since one of its two states is never stable. At a charge of −2 the defect can capture an electron from the conduction-band bottom, which frees 0.51 eV. The atoms then move, by 5.7 amu^½ Å in mass-weighted distance, and give 0.63 eV to phonons, which is more than that, so it gives off no light. Of that relaxation, 0.09 eV is the correction for the cell's size, mostly for the ions' polarisation beyond it. The motion and its forces are only those within the cell. By the forces that set off that motion, the phonons' mean energy is 16 meV, and so the Huang–Rhys factor is 39. The two states' parabolas cross 0.01 eV up, which is the classical barrier to capture without light. Any error in HSE06's gap passes into these energies. This capture is at the level (−2/−3), 0.90 eV above the valence-band top and 0.51 eV below the conduction-band bottom. That isn't among the levels above, since the state at a charge of −2 misses being stable by 0.15 eV where it comes nearest. In that state the hole traps itself. It is shared by two Se, which close from 3.71 to 3.19 Å and hold 46% and 35% of its orbital. Another bond of 2.52 Å, between one As and one Se, lengthens by 0.20 Å.", "These further numbers aren't settled. By r²SCAN+rVV10's own states, at +1, 0, −1 and −3, without the trapped one, (0/−1) lies 0.30 eV inside the valence band.", "With the Fermi level at the valence-band top, the formation energy is 2.32 eV at a charge of −2. By these runs that charge is never stable.", "With the Fermi level less than 0.34 eV below the conduction-band bottom its energy is below zero, so it would form until it had pushed the Fermi level back.", "No charge more positive than +1 was calculated, though one was stable low in the gap for most such vacancies that we took further, so a level may be missing. At a charge of +1 it has in effect become Se on In's site beside a vacancy of Se. No barrier to that change was calculated, so a plain vacancy may persist, with other levels. Only the nearest neighbours are listed, so longer bonds may be left out.", "The remaining notes are on the crystal's structure and ground state.", "The crystal's relaxation moved far from the starting structure.", "The crystal's strongest bonds, judged by their lengths, formed layers before its relaxation, and now form a three-dimensional network.", "At its size, the gap in r²SCAN+rVV10 is typically 20 to 40% too narrow, by our tests, and can be under half the real one."]}, "run_times": {"this_property": ["Our DFT code, r²SCAN single point, 2 runs (20 atoms): 23 s (20 k-points) and 40 s (90 k-points) on 4 vCPUs.", "Our DFT code, r²SCAN single point with band energies, 3 runs (20 atoms, 20 k-points): from 16 s (bands at 30 k-points) to 25 s (bands at 75 k-points) on 16 vCPUs, summing to 66 s.", "Our DFT code, r²SCAN single point with band energies, 2 runs (20 atoms): 33 s (48 k-points, bands at 4 k-points) and 1.9 min (20 k-points, bands at 61 k-points) on 4 vCPUs.", "Our DFT code, HSE06 single point with band energies (20 atoms, 24 k-points, bands at 6 k-points): 3.7 min on 32 vCPUs (AMD EPYC).", "Our DFT code, r²SCAN DFPT Γ-point phonons, permittivity and Born charges with their ground state (20 atoms, 32 k-points, further k-points of its own for the field's response): 5.3 min on 16 vCPUs (Intel Xeon).", "pydefect, finite-size charge corrections, 44 runs: 2 to 5 s each on 4 vCPUs, summing to 1.7 min.", "Its runs, timed or not, include those on the perfect crystal, and any on an element, but not those behind its hull of competing phases."]}}